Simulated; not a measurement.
{"subject": "Diffusion of one Pt adatom at a B step (with a triangular microfacet) of Mg(0001)", "series": ["Adatoms at a B step (with a triangular microfacet) of Mg(0001), in which the adatom changes", "Pt adatoms at a B step (with a triangular microfacet) of metals' close-packed faces, in which the substrate's metal changes"], "substrate": "The cell has Mg₁₀₈ and one adatom, in 9.53 × 22.60 Å at 90°, and is 26.6 Å high. It was cut from the hcp crystal (a = 3.177 Å in r²SCAN+rVV10, and r²SCAN+rVV10's c/a of 1.618), with close-packed rows along x, and its lowest 54 atoms are held. The slab is the vicinal (1 0 -1 8) face, whose straight steps have no kinks and lie only four or five rows apart. The clean slab was relaxed in each semilocal method, also from one random shake, which found nothing lower by over 0.02 eV. No other reconstruction was tried, whatever the real face does.", "method": {"r²SCAN+rVV10": "Plane-wave PAW in the DFT code, with a cutoff of 570 eV (the middle of a smooth one), 4 × 2 k-points shifted off Γ, Gaussian smearing of 0.15 eV extrapolated to zero, and a dipole correction. Sites and saddles were run without spin, unless a test of each found a lower magnetic state. Each site and saddle is converged to 0.03 eV/Å on DFT's own forces, and each saddle's DFT curvature along its path is negative or nearly zero, unless a doubt says otherwise. Forces had an SCF tolerance of 1e-6 eV an atom, which is looser than the default. Each energy had the default, and the program's search for lower electronic states.", "PBEsol": "Converged in the same way at its own lattice constant (-0.0%), with a cutoff of 420 eV. r²SCAN+rVV10's points didn't give its barriers, so it had a search of its own, from those paths.", "RPBE": "Converged in the same way at its own lattice constant (+1.7%), with a cutoff of 420 eV. Its points began at r²SCAN+rVV10's, and it had no search of its own for other sites or paths.", "search": "The learned potential PET-MAD-S v1.6.0, corrected to this case's 33 r²SCAN+rVV10 points, proposed the structures. From 23 unlike places it found 7 sites and traced 8 paths between sites, and 2 exchanges with one surface atom, of which DFT followed the lowest if it came within about 0.6 eV of the hops. Every energy here is DFT's, but which sites a saddle joins, and the stability of each point in other directions, rest on that corrected potential.", "left_out": "The energies have no zero-point or thermal part, and no spin–orbit coupling. The cell is neutral, and the surface has no defects but those named."}, "known_errors": ["Against 5 measured barriers along steps, r²SCAN+rVV10's median error is 35% (0.27 eV), and against 10 measured Ehrlich–Schwoebel barriers it is 0.15 eV (120% of their mean size), with 0.68 eV the worst. PBEsol's are 39% and 136%, and RPBE's 30% and 98%. Always guessing the median measured value would err by 18% and 0.05 eV (44%), so both miss our marks. It was noticed afterwards that one measured descent probably counts from a trap at the step's brink. Counted so, r²SCAN+rVV10's median error falls to 0.10 eV (85%), which still misses. Real steps have kinks, at which descent can be easier. On flat faces, mostly of metals, r²SCAN+rVV10's barriers have a median error of 26% against 87 measurements, which misses our mark of 20%.", "Against 26 measured adsorption energies of metal atoms, nearly all on metals, r²SCAN+rVV10's median error is 26% (0.53 eV; always guessing the measured median gives 15%), and it binds too strongly in 21. That misses our mark of 10%.", "A harder search from other starts, begun on another potential, was made for 7 random cases of this sort (1 slower one had not ended, and may do worse). It changed none of 27 barriers by over 0.03 eV, and 1 more had a value in only one of the searches. Rearranged structures are only met by chance, and it met one over 0.1 eV below the usual search's lowest in none of those cases.", "In 4 random cases at steps, one more layer with a finer k-mesh and more vacuum changed barriers by a mean of 0.02 eV (4% of their mean size) and at most 0.05 eV, and adsorption energies by a mean of 0.01 eV (1% or less of their mean size) and at most 0.01 eV. It changed one case's Ehrlich–Schwoebel barriers by more, from +0.09 to -0.06 eV by a hop, and from -0.07 to -0.16 by exchange. Wider terraces weren't tried. "], "meanings": "An adsorption energy is from the clean slab and the free atom, and is negative where the atom binds. The terrace's hop runs along the step, between the first and second rows behind the edge's own. A barrier for descending counts from the lowest site at the brink, or from the terrace's if the brink has none. An Ehrlich–Schwoebel barrier is the descent's saddle less that of the terrace's hop. In an exchange the adatom takes the place of an atom of the edge, and pushes it out to the step's foot. Exchange on the terrace and along the foot isn't covered, though on some (100) faces it is the terrace's easier move.", "doubts": ["Some of these results are doubtful; see the notes after them."], "energies_eV": {"barrier for hopping on the terrace": {"r²SCAN+rVV10": 0.231, "PBEsol": 0.254, "RPBE": 0.177}, "barrier for hopping along the step's foot": {"r²SCAN+rVV10": 0.47, "PBEsol": 0.512, "RPBE": 0.423}, "barrier for descending by a hop": {"r²SCAN+rVV10": 0.756, "PBEsol": 0.716, "RPBE": 0.619}, "Ehrlich–Schwoebel barrier, by a hop": {"r²SCAN+rVV10": 0.526, "PBEsol": 0.462, "RPBE": 0.443}, "energy at the step's foot, from the terrace": {"r²SCAN+rVV10": -1.135, "PBEsol": -1.133, "RPBE": -0.899}, "adsorption energy at the step's foot": {"r²SCAN+rVV10": -6.856, "PBEsol": -7.17, "RPBE": -5.926}, "adsorption energy in the rearranged structure": {"r²SCAN+rVV10": -7.661}}, "not_found": ["The barrier for descending by exchange isn't given in r²SCAN+rVV10, PBEsol and RPBE. Its saddle lies 0.15, 0.18 and 0.12 eV above the lowest site, but it begins at another site, and in r²SCAN+rVV10 the lowest way to there that was traced takes about 0.23 eV."], "agreement_between_methods": ["The barrier for hopping along the step's foot spans 0.089 eV among these 3 methods, or 19% of their mean size.", "The adsorption energy at the step's foot spans 1.244 eV among these 3 methods, or 19% of their mean size.", "They agree on the sign of each energy that more than one of them gives."], "rates_per_second": {"about": "At 25, 100, 250 and 400 °C, for crossing one copy of that saddle from the site that its barrier counts from, by transition-state theory with no tunnelling or recrossing. Every method takes r²SCAN+rVV10's prefactors, which treat the adatom alone, on a held slab, as a quantum harmonic oscillator. The prefactors haven't been checked against measurements, and an error of 0.1 eV in a barrier changes a rate 49-fold at 25 °C and 5.6-fold at 400 °C.", "hopping on the terrace": {"prefactor": "1.9e12, 1.9e12, 1.9e12, 1.9e12 (assumed to be that for hopping along the step's foot, so these rates may be tenfold off or more)", "r²SCAN+rVV10": "2.4e8, 1.5e9, 1.2e10, 3.6e10", "PBEsol": "9.9e7, 7.2e8, 6.9e9, 2.4e10", "RPBE": "2.0e9, 7.9e9, 3.8e10, 9.2e10", "fastest_over_slowest": "20, 11, 5.5, 3.8"}, "hopping along the step's foot": {"prefactor": "1.9e12, 1.9e12, 1.9e12, 1.9e12 (from vibrations of 2.0, 3.0 and 3.2 THz at the site, and 2.9 and 3.3 THz across the saddle)", "r²SCAN+rVV10": "2.2e4, 8.7e5, 5.8e7, 5.9e8", "PBEsol": "4.3e3, 2.4e5, 2.3e7, 2.8e8", "RPBE": "1.4e5, 3.8e6, 1.6e8, 1.3e9", "fastest_over_slowest": "32, 16, 7.2, 4.6"}, "descending by a hop": {"prefactor": "1.6e12, 1.6e12, 1.6e12, 1.6e12 (from vibrations of 1.9, 3.0 and 3.2 THz at the site, and 2.7 and 4.1 THz across the saddle)", "r²SCAN+rVV10": "2.6e-1, 9.7e1, 8.2e4, 3.5e6", "PBEsol": "1.2e0, 3.4e2, 2.0e5, 6.9e6", "RPBE": "5.4e1, 6.9e3, 1.7e6, 3.7e7", "fastest_over_slowest": "2.1e2, 71, 21, 11"}}, "sites_and_saddles_in_r²SCAN+rVV10": {"terrace site": {"nearest_neighbours_A": "2 Mg at 2.45, 1 Mg at 2.66, 1 Mg at 2.71", "distance_beyond_the_edge's_row_A": -4.07, "height_over_the_edge's_row_A": 1.41, "most_displaced_atom_of_the_slab": "Mg, by 0.42 Å", "adatom's_Hirshfeld_moment_muB": 0.0, "change_in_the_work_function_eV": 0.08, "atoms_around_the_adatom_A": "Pt 0.00 0.00 0.00; Mg -1.06 -1.23 -1.83; Mg 0.94 2.02 -1.04; Mg 2.08 -0.92 -1.38; Mg -2.11 1.48 -0.83; Mg 0.66 0.49 -3.95"}, "saddle on the terrace": {"energy_over_the_terrace_site_eV": 0.231, "nearest_neighbours_A": "1 Mg at 2.46, 2 Mg at 2.48", "distance_beyond_the_edge's_row_A": -3.69, "height_over_the_edge's_row_A": 1.62, "most_displaced_atom_of_the_slab": "Mg, by 0.12 Å", "adatom's_Hirshfeld_moment_muB": 0.0, "change_in_the_work_function_eV": 0.09, "adatom's_rough_share_of_the_motion_along_the_path": 0.44, "atoms_around_the_adatom_A": "Pt 0.00 0.00 0.00; Mg 0.00 -1.42 -2.00; Mg -1.63 1.39 -1.26; Mg 1.63 1.39 -1.26; Mg -3.18 -1.34 -1.87; Mg 3.18 -1.34 -1.87; Mg 0.00 4.04 -0.70"}, "saddle of the descent by a hop": {"energy_over_the_terrace_site_eV": 0.756, "nearest_neighbours_A": "2 Mg at 2.38, 1 Mg at 2.67", "distance_beyond_the_edge's_row_A": 0.67, "height_over_the_edge's_row_A": 0.67, "most_displaced_atom_of_the_slab": "Mg, by 0.54 Å", "adatom's_Hirshfeld_moment_muB": 0.0, "change_in_the_work_function_eV": 0.13, "adatom's_rough_share_of_the_motion_along_the_path": 0.77, "atoms_around_the_adatom_A": "Pt 0.00 0.00 0.00; Mg -2.10 -0.61 -0.94; Mg 2.10 -0.60 -0.94; Mg 0.00 0.91 -2.51; Mg 0.00 -2.67 -1.10; Mg -1.60 -1.68 -3.74; Mg 1.60 -1.68 -3.74"}, "saddle of the descent by exchange, whose barrier isn't given": {"energy_over_the_terrace_site_eV": 0.154, "nearest_neighbours_A": "1 Mg at 2.45, 1 Mg at 2.46, 1 Mg at 2.50", "distance_beyond_the_edge's_row_A": -2.03, "height_over_the_edge's_row_A": 1.55, "most_displaced_atom_of_the_slab": "Mg, by 0.19 Å", "adatom's_Hirshfeld_moment_muB": 0.0, "change_in_the_work_function_eV": 0.09, "adatom's_rough_share_of_the_motion_along_the_path": 0.53, "atoms_around_the_adatom_A": "Pt 0.00 0.00 0.00; Mg 1.72 -0.32 -1.72; Mg -1.74 -0.32 -1.70; Mg -0.02 2.29 -1.01; Mg -0.01 -2.88 -2.08; Mg 3.21 2.33 -1.04; Mg -3.24 2.34 -1.04; Mg -0.01 1.17 -3.99"}, "site at the step's foot": {"energy_over_the_terrace_site_eV": -1.135, "nearest_neighbours_A": "1 Mg at 2.44, 1 Mg at 2.59, 1 Mg at 2.60, 1 Mg at 2.71, 1 Mg at 2.76, 1 Mg at 2.87", "distance_beyond_the_edge's_row_A": 2.04, "height_over_the_edge's_row_A": -0.88, "most_displaced_atom_of_the_slab": "Mg, by 0.50 Å", "adatom's_Hirshfeld_moment_muB": 0.0, "change_in_the_work_function_eV": 0.05, "atoms_around_the_adatom_A": "Pt 0.00 0.00 0.00; Mg 0.70 -0.78 -2.21; Mg -1.05 -2.29 0.61; Mg -1.03 2.10 -1.14; Mg 2.00 -1.80 0.35; Mg 2.03 1.70 -0.80; Mg -2.34 -0.58 -1.57"}, "saddle along the step's foot": {"energy_over_the_terrace_site_eV": -0.664, "nearest_neighbours_A": "1 Mg at 2.50, 2 Mg at 2.53, 1 Mg at 2.54", "distance_beyond_the_edge's_row_A": 2.0, "height_over_the_edge's_row_A": -0.82, "most_displaced_atom_of_the_slab": "Mg, by 0.36 Å", "adatom's_Hirshfeld_moment_muB": 0.0, "change_in_the_work_function_eV": 0.04, "adatom's_rough_share_of_the_motion_along_the_path": 0.57, "atoms_around_the_adatom_A": "Pt 0.00 0.00 0.00; Mg 0.00 -2.44 0.54; Mg 1.56 -0.61 -1.89; Mg -1.57 -0.61 -1.89; Mg 0.00 2.17 -1.31; Mg 3.10 -2.03 0.35; Mg -3.10 -2.03 0.35; Mg 3.14 1.98 -1.11; Mg -3.14 1.98 -1.11; Mg 0.00 -3.34 -2.54"}, "rearranged structure": {"energy_over_the_terrace_site_eV": -1.94, "nearest_neighbours_A": "1 Mg at 2.54, 1 Mg at 2.56, 2 Mg at 2.73, 2 Mg at 2.76, 2 Mg at 2.84", "distance_beyond_the_edge's_row_A": -0.41, "height_over_the_edge's_row_A": -0.55, "most_displaced_atom_of_the_slab": "Mg, by 2.09 Å, with its neighbours 1 Pt at 2.54, 1 Mg at 3.03, 2 Mg at 3.10 Å", "adatom's_Hirshfeld_moment_muB": 0.0, "change_in_the_work_function_eV": -0.08, "atoms_around_the_adatom_A": "Pt 0.00 0.00 0.00; Mg 0.00 2.34 1.01; Mg 0.00 -0.93 -2.39; Mg -2.62 0.32 0.68; Mg 2.62 0.32 0.67; Mg 1.50 -2.32 0.06; Mg -1.50 -2.32 0.06; Mg 1.51 1.76 -1.64; Mg -1.51 1.76 -1.64; Mg 3.16 -0.89 -2.26; Mg -3.17 -0.89 -2.26"}}, "clean_surface": {"work_function_eV": {"r²SCAN+rVV10": 3.8, "PBEsol": 3.73, "RPBE": 3.61}}, "free_atom": {"moment_muB": {"r²SCAN+rVV10": 2.0, "PBEsol": 2.0, "RPBE": 2.0}, "has_fractional_occupations_in": ["PBEsol"]}, "notes_on_the_results": {"doubts": ["The search met a structure in which the atom has gone beneath the surface, or displaced or reacted with its atoms, and which is 0.81 eV lower in r²SCAN+rVV10 and 0.76 eV lower in PBEsol. So any barriers are those of a metastable adatom, and the barrier to that structure, which isn't given in r²SCAN+rVV10, may be lower."]}, "run_times": ["r²SCAN+rVV10 relaxation of a bulk metal in the DFT code (2 atoms): 15 s on 8 vCPUs (AMD EPYC).", "r²SCAN+rVV10 relaxation of a clean slab (108 atoms): 522 s on 16 vCPUs (AMD EPYC).", "search for sites and paths on the learned potential PET-MAD-S v1.6.0 (109 atoms): 674 s on 8 vCPUs (AMD EPYC).", "r²SCAN+rVV10 single points that steer the search in the DFT code, 7 runs (109 atoms): 17 to 32 s each on one H100.", "search for sites and paths on the learned potential PET-MAD-S v1.6.0, corrected to the DFT points so far, 6 runs (109 atoms): 237 to 874 s each on 8 vCPUs (AMD EPYC, Intel Xeon).", "r²SCAN+rVV10 points that settle a minimum, and its search for lower states, in the DFT code, 4 runs (109 atoms): 41 to 55 s each on one H100.", "r²SCAN+rVV10 points that settle a saddle, and its search for lower states, in the DFT code, 5 runs (109 atoms): 48 to 55 s each on one H100.", "r²SCAN+rVV10 single point of a clean slab, with the search for lower states, in the DFT code (108 atoms): 34 s on one H100.", "r²SCAN+rVV10 states of a free atom in the DFT code (1 atoms): 323 s on 8 vCPUs (AMD EPYC).", "r²SCAN+rVV10 single points for the adatom's vibrations in the DFT code, 4 runs (109 atoms): 31 to 37 s each on one H100.", "PBEsol relaxation of a bulk metal in the DFT code (2 atoms): 7 s on 8 vCPUs (AMD EPYC).", "PBEsol relaxation of a clean slab, 2 runs (108 atoms): 67 to 362 s each on 16 vCPUs (AMD EPYC 9755, Intel Xeon Platinum 8488C).", "PBEsol single point of a clean slab, with the search for lower states, in the DFT code (108 atoms): 469 s on 16 vCPUs (AMD EPYC 9755).", "PBEsol states of a free atom in the DFT code (1 atoms): 16 s on 8 vCPUs (AMD EPYC).", "PBEsol points that settle a minimum, and its search for lower states, in the DFT code, 3 runs (109 atoms): 25 to 59 s each on one H100.", "PBEsol points that settle a saddle, and its search for lower states, in the DFT code, 6 runs (109 atoms): 31 to 53 s each on one H100.", "PBEsol single points that steer the search in the DFT code (109 atoms): 18 s on one H100.", "RPBE relaxation of a bulk metal in the DFT code (2 atoms): 7 s on 8 vCPUs (AMD EPYC).", "RPBE relaxation of a clean slab, 2 runs (108 atoms): 47 to 486 s each on 16 vCPUs (AMD EPYC 9755, Intel Xeon Platinum 8488C).", "RPBE single point of a clean slab, with the search for lower states, in the DFT code (108 atoms): 495 s on 16 vCPUs (AMD EPYC 9755).", "RPBE states of a free atom in the DFT code (1 atoms): 24 s on 8 vCPUs (AMD EPYC).", "RPBE points that settle a minimum, and its search for lower states, in the DFT code, 2 runs (109 atoms): 33 to 53 s each on one H100.", "RPBE points that settle a saddle, and its search for lower states, in the DFT code, 5 runs (109 atoms): 31 to 46 s each on one H100."]}